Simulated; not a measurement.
{"formula": "Nb5Se4", "space_group": "I4/m", "property": "relaxed structure and formation energy", "method": {"name": "r²SCAN", "program": "dft", "known_error": "On compounds other than oxides and halides in our tests, it missed measured formation enthalpies by 0.06 eV per atom and volumes by 1.6% on average. Its competing phases and elements may have used any of our builds. Put on one zero, their energies agreed within 0.13 meV per atom in nine of ten, but about one magnetic run in fifty ended in another state."}, "notes": ["The hull is built from a list of measured and predicted phases of these elements, in the same method. Most of those were relaxed by a learned potential and then loosely by DFT, which in a few left the potential's cell as it was.", "In our tests the cohesive energies of 22 transition metals missed by 0.4 eV per atom on average, and a compound carries its elements' errors in proportion.", "The states at the Fermi level are averaged over about 0.1 eV.", "A label such as Nb1 counts that element's sites, in the structure's order.", "The formation energy is relative to bcc Nb and trigonal Se.", "Our list of phases has no other structure of this formula, so none was compared."], "caution": "Some of these results are doubtful; see the notes after them.", "values": {"formation_energy_eV_per_atom": -0.799, "energy_above_hull_meV_per_atom": 12, "cohesive_energy_eV_per_atom": 5.5, "band_gap_eV": 0.0, "states_at_fermi_level_per_eV_per_atom": 0.53, "unenhanced_sommerfeld_coefficient_mJ_per_K2_per_mol_of_atoms": 1.26, "density_g_per_cm3": 7.6, "volume_Å3_per_atom": 18.94, "magnetic_order": "none", "dimensions_of_bonding": 3, "is_polar": false, "nearest_neighbours_Å": {"Nb–Se": 2.61}, "neighbours": {"Nb1": "4 Se at 2.85 Å and 10 Nb (8 at 2.88 and 2 at 3.45 Å)", "Nb2": "5 Se (1 at 2.61, 2 at 2.66 and 2 at 2.68 Å) and 8 Nb at 2.88 to 3.45 Å", "Se": "6 Nb at 2.61 to 2.85 Å"}, "lowest_mixture_of_other_formulas": [{"formula": "Nb2Se", "space_group": "C2/m", "share_of_atoms": 0.533, "formation_energy_eV_per_atom": -0.621, "structure_is_from": "the Materials Project"}, {"formula": "Nb3Se4", "space_group": "P6_3/m", "share_of_atoms": 0.467, "formation_energy_eV_per_atom": -1.028, "structure_is_from": "the Materials Project"}], "energy_above_that_mixture_meV_per_atom": 12}, "measured": ["The measured Debye temperature is 298 K, from the low-temperature heat capacity, on a polycrystal (Klimczuk et al., arXiv:1512.04144, 2015).", "The measured electron–phonon coupling is 0.5, by McMillan's formula from the critical temperature, on a polycrystal (Klimczuk et al., arXiv:1512.04144, 2015).", "The measured superconducting critical temperature is 1.85 K, by heat capacity, on a polycrystal (Klimczuk et al., arXiv:1512.04144, 2015).", "The measured Sommerfeld coefficient is 18.1 mJ/K² per mole of formula units, at a low temperature, by heat capacity, on a polycrystal (Klimczuk et al., arXiv:1512.04144, 2015).", "Measured: Sommerfeld coefficient 2.01 mJ/(K² mol of atoms) (at a low temperature, by heat capacity, on a polycrystal)."], "structure": {"cell": {"a": 9.942, "c": 3.45}, "sites": [["Nb", "2a", 0, 0, 0], ["Nb", "8h", 0.3048, 0.3737, 0], ["Se", "8h", 0.0589, 0.2809, 0]], "relaxed_in": "r²SCAN", "before_relaxation": {"source": "a calculated one from the Materials Project", "space_group": "I4/m", "cell": {"a": 9.983, "c": 3.466}, "sites": [["Nb", "2a", 0, 0, 0], ["Nb", "8h", 0.3049, 0.3736, 0], ["Se", "8h", 0.0589, 0.281, 0]]}}, "notes_on_the_results": {"notes": ["A learned potential took the relaxation's first steps, and DFT finished it. Its relaxation looked for no distortion of lower symmetry, except any that an order of spins or orbitals brings. A separate calculation of its harmonic phonons, in the same method, gave an imaginary mode. That may mean that the crystal would distort at 0 K, but in a metal or a magnet it can also be only an error of that calculation. These values are for the structure as given.", "Through its 4 Se, Nb1 shares edges with 8 Nb, and corners with 4 Nb (Nb–Se–Nb 123°). Through its 5 Se, Nb2 shares edges with 8 Nb, and corners with 9 Nb (Nb–Se–Nb 123 to 139°).", "The relaxed crystal is itself among the listed phases, one from the Materials Project, and the Materials Project or the COD lists a sample in its space group.", "No lower state came from starting with parallel or opposed spins."]}, "run_times": {"relaxation_and_ground_state": ["r²SCAN single point, 12 runs: from 7 s (9 atoms, 81 k-points, spin-polarised) to 3.0 min (18 atoms, 96 k-points, spin-polarised, light settings) on 4 vCPUs, summing to 6.9 min.", "r²SCAN relaxation (9 atoms, 324 k-points, 6 steps): 16 s on 4 vCPUs (Intel Xeon 6975P-C).", "r²SCAN single point with band energies (9 atoms, 324 k-points, bands at 180 k-points): 20 s on 4 vCPUs (AMD EPYC 9R45).", "Together these used 30 vCPU-minutes."]}}